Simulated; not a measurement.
{"formula": "C4H4N6O7", "space_group": "P-1", "property": "orbital make-up of the electronic states", "method": {"name": "r²SCAN+rVV10, with Löwdin's projections of the states", "program": "our DFT code", "known_error": "In our tests on 61 crystals, our DFT code and VASP agreed within 0.05 eV on a centre and 1 point on a share nine times in ten, but another choice of orbitals often changes a share by 10 to 60% of itself, and typically moves a centre by 0.1 eV, or by 0.3 for an early metal's d and 0.7 for a metal's p."}, "notes": ["Our DFT code projects the states on free atoms' orbitals, made orthogonal by Löwdin's method, and our own script averages over energy, so counts and shares are approximate.", "A shell's centre is the mean energy of the middle 80% of its filled states, over all its element's atoms, and its marks are the means around their 10% and 90% points. Its count includes its share of the bonds, so a formally empty shell has one too.", "What a shell has below the lowest energy that is counted, as in the 2s bands of N, O and F, is left out, so its count can be short.", "Energies are from the valence-band top, and states are counted down to −12 eV. A shell may have gaps between its marks, so its centre is a mean and needn't be a level. Weight in a distant band can pull a mark far out, and the centre too.", "The shares of the highest filled and the lowest empty state are means over any states that are degenerate with them. Those within 0.3 eV can differ, since a flatter band nearby can outweigh that state.", "The rest of the states lies in shells that aren't named, such as most elements' outer s, or in no orbital, as between the atoms.", "The remaining notes are on the crystal's structure and ground state.", "In a crystal of molecules, the gap in r²SCAN+rVV10 was typically 35 to 45% narrower than by G₀W₀ in our tests."], "structure": {"cell": {"a": 7.351, "b": 7.442, "c": 8.913, "alpha": 70.71, "beta": 78.85, "gamma": 80.66}, "sites": [["C", "2i", 0.0373, 0.2818, 0.3084], ["C", "2i", 0.1774, 0.42, 0.2156], ["C", "2i", 0.2301, 0.5151, 0.3265], ["C", "2i", 0.3649, 0.663, 0.2479], ["H", "2i", 0.1163, 0.5239, 0.1143], ["H", "2i", 0.1055, 0.5887, 0.3784], ["H", "2i", 0.2971, 0.3394, 0.1648], ["H", "2i", 0.2902, 0.4086, 0.4268], ["O", "2i", 0.0116, 0.761, 0.5474], ["O", "2i", 0.148, 0.8628, 0.0925], ["O", "2i", 0.3095, 0.3413, 0.7738], ["O", "2i", 0.3367, 0.9566, 0.3031], ["O", "2i", 0.4073, 0.6946, 0.4898], ["O", "2i", 0.4144, 0.5536, 0.8438], ["O", "2i", 0.4364, 0.8454, 0.977], ["N", "2i", 0.0293, 0.7927, 0.7943], ["N", "2i", 0.1454, 0.9095, 0.7245], ["N", "2i", 0.2517, 0.0146, 0.6735], ["N", "2i", 0.3118, 0.8046, 0.0896], ["N", "2i", 0.3704, 0.7854, 0.3571], ["N", "2i", 0.4323, 0.4186, 0.7926]], "relaxed_in": "r²SCAN+rVV10", "starting_structure": "a measured one from the Crystallography Open Database"}, "values": {"filled_shells": {"C 2p": {"electrons_per_atom": 2.4, "centre_eV": -4.6, "lower_mark_eV": -8.5, "upper_mark_eV": -1.8}, "H 1s": {"electrons_per_atom": 0.6, "centre_eV": -4.54, "lower_mark_eV": -8.6, "upper_mark_eV": -2.1}, "O 2p": {"electrons_per_atom": 4.3, "centre_eV": -3.45, "lower_mark_eV": -8.1, "upper_mark_eV": -1.0}, "N 2p": {"electrons_per_atom": 2.3, "centre_eV": -5.78, "lower_mark_eV": -8.7, "upper_mark_eV": -0.7}}, "shares_within_0.3_eV_of_the_valence_band_top_percent": {"O 2p": 52, "N 2p": 39, "C 2p": 6, "H 1s": 1, "the rest": 2}, "shares_within_0.3_eV_of_the_conduction_band_bottom_percent": {"O 2p": 57, "N 2p": 37, "C 2p": 2, "the rest": 5}, "shares_of_the_highest_filled_state_percent": {"O 2p": 65, "N 2p": 23, "C 2p": 9, "H 1s": 1, "the rest": 2}, "shares_of_the_lowest_empty_state_percent": {"O 2p": 56, "N 2p": 37, "C 2p": 2, "H 1s": 1, "the rest": 5}}, "ground_state": {"method": "r²SCAN+rVV10", "program": "our DFT code", "energy_above_hull_meV_per_atom": 731, "magnetic_order": "none"}, "run_times": {"this_property": ["Our DFT code, r²SCAN+rVV10 single point with density of states (42 atoms, 48 k-points, 448-point k-mesh for the density of states): 59 s on 16 vCPUs (AMD EPYC)."]}}